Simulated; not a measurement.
{"formula": "Na4SrHg3F12", "space_group": "Im-3", "property": "refractive index and optical absorption", "method": {"name": "r²SCAN by independent particles, moved to HSE06's gap, without excitons, local fields, phonons or spin–orbit coupling", "program": "dft", "known_error": "In our tests on 54 crystals with direct gaps over 1.2 eV, it missed the refractive index measured below the gap by 3% on average, while Abbe numbers were about a quarter too high, and absorption near the edge was often only half the measured."}, "notes": ["If p, d or f levels of Hg form a band edge, spin–orbit coupling mixes them, which can brighten a weak or forbidden transition, though not one that parity forbids.", "The onsets share the error of HSE06's gap. In our tests on 150 semiconductors to which it gave 1 to 4 eV, HSE06 missed the measured gap by 0.3 eV on average, and was up to about 1 eV too narrow in ionic ones.", "The remaining notes are on the crystal's structure and ground state.", "The gap of a halide in r²SCAN is typically 25 to 35% too narrow, by our tests."], "caution": "Some of these results are doubtful; see the notes after them.", "values": {"refractive_index_at_long_wavelengths": 1.58, "electronic_permittivity": 2.48, "refractive_index_at_589_nm": 1.6, "abbe_number": 41, "onset_of_direct_absorption_at_1_per_μm_eV": 4.64, "onset_above_band_gap_eV": 0.68, "onset_of_direct_absorption_at_10_per_μm_eV": 5.67, "direct_absorption_at_589_nm_per_μm": 0, "efficiency_of_an_ideal_solar_cell_0.5_μm_thick_by_direct_absorption_percent": 0.0}, "structure": {"cell": {"a": 8.262}, "sites": [["Na", "8c", 0.25, 0.25, 0.25], ["Sr", "2a", 0, 0, 0], ["Hg", "6b", 0, 0.5, 0.5], ["F", "24g", 0, 0.1683, 0.2924]], "relaxed_in": "r²SCAN", "starting_structure": "a calculated one from the Alexandria database"}, "ground_state": {"method": "r²SCAN", "program": "dft", "energy_above_hull_meV_per_atom": 48, "magnetic_order": "none"}, "notes_on_the_results": {"notes": ["Every transition is moved up by 1.30 eV, which makes the least direct gap 3.98 eV, as in HSE06. The band gap in HSE06 is 3.96 eV, and without phonons nothing is absorbed between the two.", "The transition across r²SCAN's least direct gap, at Γ, is forbidden or nearly so: its Kane energy 2|p|²/m is under 0.01 eV. The first transition at that point whose mean Kane energy is 1 eV or more lies 1.43 eV higher.", "Direct absorption that is under 1 per μm, but can still matter in a thick piece, begins at the least direct gap of 3.98 eV.", "Up to 11 eV, the mean ε₂, smoothed by 0.1 eV, has peaks of 2.1 at 7.7 eV, 2.0 at 8.6 eV and 2.0 at 10.6 eV.", "Spin–orbit coupling, which is left out, narrows the least direct gap by 0.08 eV, and may move the onsets by as much."]}, "run_times": {"this_property": ["HSE06 single point (20 atoms, 32 k-points): 20 s on 16 vCPUs (Intel Xeon).", "r²SCAN single point with independent-particle optics (20 atoms, 4×4×4 k-mesh, 161 bands, k·p interpolation between the k-points): 54 s on 4 vCPUs (Intel Xeon).", "r²SCAN single point with independent-particle optics (20 atoms, 4×4×4 k-mesh, 1 k-point for the optics, 37 empty bands): 17 s on 4 vCPUs (Intel Xeon).", "Together these used 10 vCPU-minutes."]}}